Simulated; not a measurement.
{"step": "SiCl3OC(CH3)(CHC(CH3)(O))* → acac* + SiCl3*", "abbreviations": {"acac": "acetylacetonate, C5H7O2"}, "face": "CoSi₂(111)", "about": "Part of a network of reactions for the thermal atomic layer deposition of CoSi2 on itself. The slab was cut from the crystal at rev-vdW-DF2's lattice (a = 5.349 Å), and is 10.7 Å thick, with its lowest 50% of atoms held and Si outermost. In rev-vdW-DF2 it had the lowest surface energy of 18 endings of 9 low-index faces that aren't polar, each in its smallest cell, at chemical potentials midway between those of the film's equilibria with its two neighbouring solids. In rev-vdW-DF2's tests of this slab with Cl, CO and an adatom, a finer k-mesh than the energies' moved an energy of adsorption by up to 0.02 eV (1.6%), a wider cell (where the site was the same) by 0.01 eV (1.2%), and more held layers by 0.09 eV (7.5%), where the percentages are of those energies' mean size.", "method": "Plane-wave PAW DFT in our DFT code. rev-vdW-DF2 made the structures and vibrations, from starts that learned potentials proposed, and r²SCAN+rVV10, optB88-vdW and RPBE are single points on those structures. optB88-vdW is close kin to rev-vdW-DF2, so their agreement shows little, and RPBE has no dispersion, so it binds large fragments too weakly. A star marks what is adsorbed. Each fragment is alone in its cell on a clean face, where a film that grows is crowded and rough. Energies are electronic, with no zero-point energy unless they say so. The slab is Co48Si96, with its lowest 72 atoms held, in a cell of 1.49 nm² by 30 Å, with a dipole correction. Its k-mesh is 2×2 shifted for structures and 3×3 shifted for energies, which are extrapolated from a Gaussian smearing of 0.2 eV. Each energy had a search for lower electronic states. rev-vdW-DF2's also tested for a magnet, and the other methods have spin only where it found one. Wavenumbers are with the slab held still, so by the reduced mass the stretch of a bond to one of its atoms is too low, by up to about half where that atom is much the lighter. Reactants and products are each at their lowest found, and apart, from runs that aren't among those timed here. For a metal complex that any cycle doses, a whole silane, H2, O2, O3 and N2O, that is only among the forms in which it lands from the gas. Free molecules and solids were relaxed in rev-vdW-DF2 too, in cells and meshes of their own, and each method has one cutoff for them and the slab. Atoms count as bonded within 1.22 times the sum of their covalent radii plus 0.1 Å, and hollows of different stacking aren't told apart.", "search": "The learned potential PET-MAD began 36 scans and 80 guesses with the bonds half made, and refined the lowest. Another learned potential climbed from 32 copies of the lowest tops. DFT tried 2 of the lowest paths, and a lower one may exist. Moves between sites and conformers are taken to be faster than the step. One calculator jumped between all these structures, which is the likely cause of any warning on its trajectory's energy.", "known_errors": ["Against 15 barriers of small molecules on Ru, Rh, Ir and NiAl, derived from measurements (three are those of functionals that match molecular beams, one of them RPBE), the mean absolute error was 0.41 eV (46% of the mean size) in rev-vdW-DF2, 0.50 (55%) in r²SCAN+rVV10, 0.35 (39%) in optB88-vdW and 0.16 (18%) in RPBE. On average rev-vdW-DF2 put the 7 from the gas 0.56 eV (77%) too low, the 5 splittings on the surface 0.29 eV (31%) too low and the 3 recombinations 0.28 eV (22%) too high. In rev-vdW-DF2, 29 differences between them of over 0.2 eV (0.87 on average) were 58% off, and 86% had the right sign. So rev-vdW-DF2 missed our pass mark (0.2 eV and 25%, with differences under 50% off and 85% right in sign). RPBE met it. Trends between faces are barely tested. No measured case had a halogen, a precursor or a large ligand, or was on Mo or a silicide.", "A random 162 steps were searched again on PET-MAD alone, about three times as hard and from another seed. In rev-vdW-DF2 its top was over 0.1 eV lower (about 14% of a typical barrier) in 24, and that much higher in 11. Only 10 of the lower ones were converged saddles that lead to the products, and those were at most 0.5 eV lower.", "As a test of the program alone, VASP made r²SCAN+rVV10 single points on the same structures for 1099 steps of smaller fragments without spin. Its barriers differed from our DFT code's by a mean 0.004 eV (0.6% of their mean size), and by at most 0.03."], "outcome": "The top is a saddle that was converged on DFT's forces, with a negative curvature along its mode. DFT relaxations from its two sides gave the structures before and after it. Those could stop at 0.05 eV/Å, so either may be a shelf and no true minimum. It's the highest point of a path of several stages, not all of which DFT followed. The reactants are still whole on both sides of this saddle, so it only changes how they're bound. A further search went on from there towards the products, and its top lies 0.09 eV lower in rev-vdW-DF2.", "top_above_the_reactants_eV": {"rev-vdW-DF2": 1.41, "r²SCAN+rVV10": 1.64, "optB88-vdW": 1.37, "RPBE": 1.61, "range": "0.27 eV, 18% of their mean size (0.27 eV without RPBE)"}, "top_above_the_free_molecule_eV": {"rev-vdW-DF2": 0.17, "r²SCAN+rVV10": 0.07, "optB88-vdW": 0.07, "RPBE": 2.15, "range": "2.08 eV, 338% of their mean size (0.10 eV without RPBE)", "signs": "agree"}, "reaction_energy_eV": {"rev-vdW-DF2": -0.4, "r²SCAN+rVV10": -0.32, "optB88-vdW": -0.4, "RPBE": -0.64, "range": "0.32 eV, 73% of their mean size (0.08 eV without RPBE)", "signs": "agree"}, "rates": {"about": "By transition-state theory, at kT/h over the highest in free energy of the top and the two sides, with no tunnelling, diffusion or count of equivalent paths. Where two fragments meet, a constant is per site, and is to be multiplied by both coverages. The adsorbate's atoms vibrate harmonically on a rigid slab, with imaginary modes and those under 50 cm⁻¹ raised to that, which understates the entropy of what is loosely bound.", "°C": [200, 300, 400], "forward": {"rev-vdW-DF2_zero_point_change_to_the_top_eV": -0.05, "rev-vdW-DF2_prefactor_over_the_top_at_300_°C_per_s": "2.6e+12", "log10_rate_constant_per_s": {"rev-vdW-DF2": [-2.2, 0.4, 2.2], "r²SCAN+rVV10": [-4.6, -1.6, 0.5], "optB88-vdW": [-1.7, 0.8, 2.5], "RPBE": [-4.3, -1.3, 0.8], "range": [2.9, 2.4, 2.0], "range_without_RPBE": [2.9, 2.4, 2.0]}}, "backward": {"rev-vdW-DF2_zero_point_change_to_the_top_eV": 0.0, "rev-vdW-DF2_prefactor_over_the_top_at_300_°C_per_s": "3.2e+10", "log10_rate_constant_per_s": {"rev-vdW-DF2": [-8.8, -5.5, -3.1], "r²SCAN+rVV10": [-10.4, -6.8, -4.2], "optB88-vdW": [-8.4, -5.1, -2.8], "RPBE": [-13.4, -9.3, -6.4], "range": [5.0, 4.2, 3.6], "range_without_RPBE": [2.0, 1.7, 1.4]}}, "from_the_gas": {"about": "Of an ideal gas that is trapped at every collision, and then either leaves or takes this step, on 15 sites a nm².", "collisions_per_site_and_s_at_10_Pa": [5300.0, 4800.0, 4400.0], "log10_chance_per_collision": {"rev-vdW-DF2": [-9.0, -8.6, -8.3], "r²SCAN+rVV10": [-7.9, -7.7, -7.6], "optB88-vdW": [-7.9, -7.7, -7.6], "RPBE": [-30.1, -26.1, -23.2], "range": [22.2, 18.4, 15.6], "range_without_RPBE": [1.1, 0.9, 0.7]}}}, "in_rev-vdW-DF2": {"apart": {"SiCl3OC(CH3)(CHC(CH3)(O))*": "O to 1 Si; C to 1 Co and 1 Si; C to 1 Si", "acac*": "O to 1 Si (×2)", "SiCl3*": "Si to 1 Co"}, "along_the_path": {"before": {"eV_against_the_top_on_the_structures_mesh": -1.16, "parting_O14–Si15_Å": 1.62, "bonded": "O to 1 Si; C to 1 Si"}, "top": {"eV_against_the_top_on_the_structures_mesh": 0.0, "parting_O14–Si15_Å": 1.79, "bonded": "O to 1 Si; C to 1 Si; O to 1 Co; Si to 1 Si"}, "after": {"eV_against_the_top_on_the_structures_mesh": -0.08, "parting_O14–Si15_Å": 1.89, "bonded": "O to 1 Si; C to 1 Si; O to 1 Co; Si to 1 Si"}}, "at_the_top": {"bonds_to_the_slab_Å": {"O6–Si(s)": [1.72], "C9–Si(s)": [2.01], "O14–Co(s)": [2.11], "Si15–Si(s)": [2.56]}, "own_bonds_Å": {"C1–C5": 1.48, "C5–O6": 1.38, "C5–C7": 1.36, "C7–C9": 1.46, "C9–C10": 1.51, "C9–O14": 1.49, "O14–Si15": 1.79, "Si15–Cl16": 2.17, "Si15–Cl17": 2.12, "Si15–Cl18": 2.08}, "bader_charge_e": -1.61, "bader_charges_e": {"C1": 0.03, "C5": 0.49, "O6": -1.31, "C7": -0.04, "C9": -0.08, "C10": 0.03, "O14": -1.22, "Si15": 2.47, "Cl16": -0.7, "Cl17": -0.72, "Cl18": -0.74}, "work_function_eV": {"clean": 5.15, "with_it": 5.39}, "d_band_centre_of_the_bonded_atoms_when_clean_eV": -1.25, "largest_move_of_a_slab_atom_Å": 0.19, "wavenumbers_cm-1": "27i 21 48 77 97 100 110 119 140 146 169 181 198 211 226 251 269 298 322 363 403 406 431 470 498 526 552 585 607 707 803 851 927 983 1000 1012 1043 1145 1245 1323 1353 1361 1404 1409 1425 1434 1560 2887 2943 2979 3009 3012 3028 3065", "structure_Å": "C1 0.00 0.00 3.29; H2 0.76 0.46 3.92; H3 0.46 -0.82 2.70; H4 -0.76 -0.47 3.93; C5 -0.66 0.98 2.39; O6 -1.80 0.48 1.79; C7 -0.29 2.24 2.03; H8 -1.07 2.77 1.48; C9 1.03 2.87 1.89; C10 2.15 2.59 2.86; H11 3.04 3.16 2.58; H12 2.40 1.52 2.82; H13 1.86 2.85 3.89; O14 0.88 4.30 1.51; Si15 0.88 5.80 2.49; Cl16 -0.08 7.72 2.78; Cl17 -0.26 4.88 4.02; Cl18 2.77 6.02 3.33; Si(s) -1.93 0.62 0.08; Si(s) 1.41 2.42 -0.03; Co(s) 0.28 4.47 -0.50; Si(s) 1.37 6.49 0.07"}}, "notes": ["SiCl3OC(CH3)(CHC(CH3)(O))* is taken as it lands from the gas, with no full bond from its Si to the slab. A form with one may be much lower, and may be the one in which it lands on another face.", "Whatever has over nine atoms other than H is in a wider cell than the rest. Each energy is taken against its own cell's clean slab.", "In RPBE the reactant lies above the free molecule at this structure, so that method's rates here mean little."], "run_times": ["a search for a fragment's poses with the learned potential PET-MAD (162 atoms): 2,058 s on 16 vCPUs (AMD EPYC).", "a search for a step's saddles with the learned potential PET-MAD, 2 runs (162 atoms): 3,071 to 10,477 s each on 16 vCPUs (AMD EPYC).", "rev-vdW-DF2 search for a saddle and its ends in our DFT code, with the learned potential PET-MAD choosing the steps, 3 runs (162 atoms): 1,639 to 1,790 s each on 16 vCPUs (AMD EPYC).", "rev-vdW-DF2 relaxation of a slab in our DFT code (144 atoms): 66 s on 16 vCPUs (AMD EPYC).", "rev-vdW-DF2 single point on a slab in our DFT code, with a search for lower electronic states, 3 runs (144 to 162 atoms): 41 to 689 s each on 16 vCPUs (AMD EPYC).", "r²SCAN+rVV10 single point on a slab in our DFT code, with a search for lower electronic states, 2 runs (144 to 162 atoms): 256 to 313 s each on 16 vCPUs (AMD EPYC).", "optB88-vdW single point on a slab in our DFT code, with a search for lower electronic states, 2 runs (144 to 162 atoms): 76 to 90 s each on 16 vCPUs (AMD EPYC).", "RPBE single point on a slab in our DFT code, with a search for lower electronic states, 2 runs (144 to 162 atoms): 65 to 79 s each on 16 vCPUs (AMD EPYC).", "searches for saddles and their ends with a learned potential, and not DFT (162 atoms): 24 s on one shared H100.", "rev-vdW-DF2 force constants of an adsorbate by finite differences in our DFT code, 3 runs (162 atoms): 987 to 1,513 s each on 16 vCPUs (AMD EPYC)."]}